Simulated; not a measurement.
{"formula": "C15H17NO", "space_group": "P2_1", "property": "effective masses", "method": {"name": "r²SCAN+rVV10 without spin–orbit coupling or phonons, as the bare bands' conductivity masses, averaged over each edge's carriers at 300 K", "program": "The DFT code and BoltzTraP2 26.3.1"}, "notes": ["A carrier's mass is the harmonic mean over directions.", "The distance to the next band is the least at one k-point, among the states within 0.1 eV of the edge.", "A density-of-states mass gives the effective density of states at 300 K, and can lie under the conductivity mass where a band isn't parabolic.", "Values are capped at 50 mₑ. A heavier mass is only rough, and the interpolation's noise can make it far too light.", "Coordinates of k are in the reciprocal axes of the conventional cell.", "The remaining notes are on the crystal's structure and ground state.", "In a crystal of molecules, the gap in r²SCAN+rVV10 was typically 35 to 45% narrower than by G₀W₀ in our tests."], "values": {"electron_mass_mₑ": 4.3, "electron_masses_by_direction_mₑ": {"along b": 2.5, "along a": 3.3, "normal to the ab plane": "over 50"}, "electron_density_of_states_mass_mₑ": 4.1, "effective_density_of_conduction_states_at_300_K_per_cm3": 2.1e+20, "conduction_bottom_at": "zone-boundary point k = (0.5, 0, 0)", "distance_to_the_next_conduction_band_eV": 0.12, "hole_mass_mₑ": 5.7, "hole_masses_by_direction_mₑ": {"along b": 2.7, "at 5° from a": 7.8, "at 5° from the normal to the ab plane": 40}, "hole_density_of_states_mass_mₑ": 4.5, "effective_density_of_valence_states_at_300_K_per_cm3": 2.4e+20, "valence_top_at": "zone-boundary point k = (0, 0, 0.5)", "distance_to_the_next_valence_band_eV": 0.02}, "structure": {"cell": {"a": 8.413, "b": 5.717, "c": 13.063, "beta": 108.82}, "sites": [["C", "2a", 0.0099, -0.0092, 0.3972], ["C", "2a", 0.0315, 0.9908, 0.2857], ["C", "2a", 0.0894, 0.8008, 0.7834], ["C", "2a", 0.136, 0.3794, 0.0363], ["C", "2a", 0.1529, 0.549, 0.642], ["C", "2a", 0.1563, 0.5637, 0.7586], ["C", "2a", 0.2255, 0.3518, 0.2866], ["C", "2a", 0.2577, 0.457, 0.3877], ["C", "2a", 0.2944, 0.0101, 0.1139], ["C", "2a", 0.301, 0.2785, 0.1127], ["C", "2a", 0.3374, 0.376, 0.227], ["C", "2a", 0.404, 0.5832, 0.4344], ["C", "2a", 0.4365, 0.3493, 0.0642], ["C", "2a", 0.4857, 0.5, 0.2774], ["C", "2a", 0.4811, 0.1016, 0.6212], ["H", "2a", 0.0293, 0.35, 0.0643], ["H", "2a", 0.081, 0.8378, 0.2568], ["H", "2a", 0.0971, 0.9627, 0.4778], ["H", "2a", 0.109, 0.2981, 0.9568], ["H", "2a", 0.1486, 0.5678, 0.0277], ["H", "2a", 0.1644, 0.4379, 0.4284], ["H", "2a", 0.1899, 0.9449, 0.1376], ["H", "2a", 0.2487, 0.4685, 0.8226], ["H", "2a", 0.2497, 0.588, 0.6063], ["H", "2a", 0.2796, 0.9447, 0.0327], ["H", "2a", 0.3649, 0.1972, 0.586], ["H", "2a", 0.4106, 0.9384, 0.1697], ["H", "2a", 0.3992, 0.2854, 0.9811], ["H", "2a", 0.4294, 0.6651, 0.5129], ["H", "2a", 0.422, 0.0205, 0.7637], ["H", "2a", 0.4488, 0.5389, 0.0623], ["H", "2a", 0.4404, 0.7765, 0.8925], ["O", "2a", 0.1486, 0.9917, 0.8139], ["N", "2a", 0.0735, 0.2212, 0.2479]], "relaxed_in": "r²SCAN+rVV10", "starting_structure": "a measured one from the Crystallography Open Database"}, "ground_state": {"method": "r²SCAN+rVV10", "program": "dft", "energy_above_hull_meV_per_atom": 217, "magnetic_order": "none"}, "notes_on_the_results": {"notes": ["Electrons, whose edge lies at the zone-boundary point k = (0.5, 0, 0): 2.53 mₑ along b, 3.26 along a and 350 normal to the ab plane, with a harmonic mean of 4.26. Their density-of-states mass, with all bands and valleys, is 4.10 mₑ. At the edge's own wavevector, the next band lies 0.20 eV higher. Among the states within 0.1 eV of the edge, that vertical distance falls to about 0.12 eV."], "on_the_method": {"known_error": "We have no test on crystals of molecules or on bands as narrow as its electrons' and holes', whose masses depend strongly on the functional, and whose real carriers often hop as small polarons."}}, "run_times": {"this_property": ["r²SCAN+rVV10 single point with band energies, 4 runs (68 atoms, 18 k-points): from 22 s (bands at 33 k-points) to 1.9 min (bands at 320 k-points) on 16 vCPUs (AMD EPYC), summing to 5.8 min.", "BoltzTraP2, band interpolation and Boltzmann transport (68 atoms, 7 bands, 175 irreducible k-points): 4 s on 4 vCPUs (AMD EPYC).", "Together these used 92 vCPU-minutes."]}}